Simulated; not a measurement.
{"formula": "VRhIr2", "space_group": "Ama2", "property": "Bader charges", "method": {"name": "r²SCAN, with Bader's analysis of the density", "program": "our DFT code", "known_error": "In our tests on over 100 crystals, our DFT code's and VASP's mean charges of an element differed by 0.01 e in the median, and by about 0.3 e at most, in perchlorates, where our DFT code's match a calculation with all the electrons."}, "notes": ["A Bader charge is not an oxidation state: in a salt it's usually smaller, and in an alloy it also counts how the atoms share the space.", "Our own script averages the atoms' charges, and gives any maximum of the density on a bond between two like atoms of a non-metal or metalloid to those atoms.", "Electrons between the atoms, as in an electride, count as an atom's unless the density has a maximum there.", "The values leave out spin–orbit coupling."], "structure": {"cell": {"a": 4.312, "b": 9.385, "c": 5.399}, "sites": [["V", "4b", 0.25, 0.1676, 0], ["Rh", "4b", 0.25, 0.4171, 0.2517], ["Ir", "4b", 0.25, 0.1676, 0.5018], ["Ir", "4b", 0.25, 0.416, 0.7495]], "relaxed_in": "r²SCAN", "starting_structure": "a calculated one from the Open Quantum Materials Database"}, "values": {"mean_charges_e": {"V": 1.36, "Rh": -0.28, "Ir": -0.54}, "mean_basin_volumes_Å3": {"V": 8.6, "Rh": 14.2, "Ir": 15.9}}, "ground_state": {"method": "r²SCAN", "program": "our DFT code", "energy_above_hull_meV_per_atom": 0, "magnetic_order": "none"}, "run_times": {"this_property": ["Our DFT code, r²SCAN single point with Bader charges (8 atoms, 864 k-points): 56 s on 4 vCPUs (AMD EPYC)."]}}